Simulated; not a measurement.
{"formula": "Gd2Si2O7", "space_group": "Pnma", "property": "surface energy and band edges", "of": {"face": "(1 0 0)", "termination": "2 O, with Si at 0.72 Å beneath it as cut"}, "method": {"name": "r²SCAN on a slab, with HSE06 for the band edges that are marked so", "program": "dft", "known_error": "Magnets with a gap are untested, and on ten faces of other crystals ionisation energies were on average 0.8 eV too low in r²SCAN and 0.4 eV off in HSE06, and up to 1.7 and 1.1 too low."}, "notes": ["The slab was started in the crystal's magnetic order, and no other was tried at the face.", "The band edges are the crystal's own, and leave out the face's states in the gap.", "The moments are sizes, for each element's outermost atoms, however deep those lie. Each is within a sphere whose radius is about 0.4 of its atom's shortest bond, so a change in that bond at the face changes the value by that alone.", "The cut breaks 9.5 Gd–O (2.26 Å) bonds per nm², for the two new faces together.", "The slab's atoms weren't shaken in DFT, so any distortion that orders the orbitals at the face may have been missed. In our tests with a U on six faces whose ions have a choice of orbitals, shaking lowered two surface energies, by 12 and 23%.", "The slab is bare and stoichiometric. A learned potential (PET-OMat, with Tb for Gd) chose its cut and starting positions, from which r²SCAN relaxed it, with its middle held. A reconstruction may have been missed.", "The remaining notes are on the crystal's structure and ground state.", "The gap in r²SCAN is typically 20 to 30% too narrow, by our tests.", "r²SCAN can choose the wrong magnetic order, or give one to a crystal that really has none."], "caution": "The crystal's structure or ground state is in some doubt; see the notes after the results.", "values": {"surface_energy_J_per_m2": 1.01, "ionisation_energy_eV": 8.16, "electron_affinity_eV": 3.2, "ionisation_energy_hse06_eV": 8.99, "electron_affinity_hse06_eV": 2.12, "gap_at_face_eV": 4.2, "filled_surface_states_above_valence_top_eV": 0.76, "tensile_surface_stress_averaged_over_directions_N_per_m": 1.2, "outer_atoms_move_out_from_slab_middle_A": {"O": -0.13}, "moment_within_spheres_of_topmost_atoms_μB": {"Gd": 6.83}, "their_moment_within_spheres_in_the_crystal_μB": {"Gd": 6.85}}, "structure": {"cell": {"a": 13.864, "b": 8.291, "c": 5.066}, "sites": [["Gd", "8d", 0.1255, 0.0082, 0.1617], ["Si", "4c", 0.18, 0.25, 0.6233], ["Si", "4c", 0.461, 0.25, 0.1236], ["O", "4c", 0.0796, 0.25, 0.442], ["O", "4c", 0.1546, 0.25, 0.9328], ["O", "4c", 0.4011, 0.25, 0.8503], ["O", "8d", 0.0471, 0.584, 0.7891], ["O", "8d", 0.2317, 0.0883, 0.5162]], "relaxed_in": "r²SCAN", "starting_structure": "a measured one from the Crystallography Open Database", "slab": {"atoms": 88, "thickness_A": 27.7, "surface_cell": {"a": 5.07, "b": 8.29, "gamma": 90.0}}}, "ground_state": {"method": "r²SCAN", "program": "dft", "energy_above_hull_meV_per_atom": 0, "magnetic_order": "antiferromagnetic", "kind_of_order_is_decided_in_this_method": false}, "notes_on_the_results": {"notes": ["Another cut of this face gives 1.16 J/m².", "The remaining notes are on the crystal's structure and ground state.", "The crystal's relaxation began in space group Pna2_1 with 44 atoms in the primitive cell, and ended within 0.03 Å of the higher symmetry of space group Pnma.", "The magnetic order is undecided, since the lowest states are too close to rank with confidence."]}, "run_times": {"this_property": ["The learned potential PET-OMat, first guess at the structure, which DFT may not use (44 atoms): 12 s on 4 vCPUs (AMD EPYC).", "The learned potential PET-OMat, screening and relaxations of candidate slabs, 4 runs: from 2.2 min (at most 96 atoms, 1 face) to 17 min (at most 200 atoms, 8 faces) on 16 vCPUs (AMD EPYC), summing to 26 min.", "r²SCAN relaxation in a fixed cell, 8 runs (spin-polarised, cell with vacuum): from 4.1 min (44 atoms, 8 k-points, 5 steps) to 2.3 h (132 atoms, 8 k-points, 7 steps) on 16 vCPUs (AMD EPYC), summing to 5.8 h.", "r²SCAN single point, 15 runs (spin-polarised): from 56 s (44 atoms, 6 k-points, cell with vacuum) to 16 min (132 atoms, 8 k-points, cell with vacuum) on 16 vCPUs (AMD EPYC), summing to 62 min.", "r²SCAN single point with band energies, 5 runs (spin-polarised): from 71 s (44 atoms, 18 k-points, bands at 1 k-point) to 42 min (132 atoms, 8 k-points, bands at 18 k-points, cell with vacuum) on 16 vCPUs (AMD EPYC), summing to 2.0 h.", "HSE06 single point with band energies (44 atoms, 18 k-points, bands at 1 k-point, spin-polarised): 8.3 min on 32 vCPUs (AMD EPYC).", "HSE06 single point, 2 runs (44 atoms, 6 k-points, spin-polarised, cell with vacuum): 28 to 32 min each on 16 vCPUs (AMD EPYC).", "HSE06 single point, 2 runs (88 atoms, 3 k-points, spin-polarised, cell with vacuum): 45 to 69 min each on 32 vCPUs (AMD EPYC).", "Together these used 230 vCPU-hours.", "These runs were for 4 cuts of its faces together."]}}